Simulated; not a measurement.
{"formula": "TiNbN2", "space_group": "P4/mmm", "property": "vacancy", "of": {"defect": "Nb vacancy", "charge": 0}, "method": {"name": "r²SCAN supercell, relaxed in a fixed cell", "program": "dft", "known_error": "In 25 pure metals the vacancy's energy was 0.3 eV from the measured one on average and up to 1.1 eV off; no alloy or metallic compound was checked, and of magnetic compounds only two oxides, whose O vacancies were 0.3 and 0.9 eV too high."}, "notes": ["It is in a supercell of 72 atoms that repeats every 9.7 Å.", "In the compound the chemical potential of Nb is at most its element's, and wherever it is lower, the vacancy costs less by as much."], "caution": "The crystal's structure or ground state is in some doubt; see the notes after the results.", "structure": {"cell": {"a": 3.066, "c": 4.324}, "sites": [["Ti", "1a", 0, 0, 0], ["Nb", "1d", 0.5, 0.5, 0.5], ["N", "1b", 0, 0, 0.5], ["N", "1c", 0.5, 0.5, 0]], "relaxed_in": "r²SCAN", "starting_structure": "an ordered model of a disordered alloy, made by putting other elements into a structure from the Materials Project or the Crystallography Open Database and relaxing it with the learned potential PET-OMat"}, "values": {"formation_energy_with_its_atom_put_in_its_element_eV": 0.51, "the_same_with_no_atom_moved_eV": 1.67, "element_as": "bcc Nb (space group Im-3m)", "change_of_net_moment_muB": 0.0}, "ground_state": {"method": "r²SCAN", "program": "dft", "energy_above_hull_meV_per_atom": 119, "magnetic_order": "none"}, "notes_on_the_results": {"notes": ["Relaxing moves the nearest atoms: 6 N by 0.02 Å outwards on average.", "The final run's finer k-points raised the vacancy's energy by 0.11 eV, which is included. The vacancy is set against the supercell relaxed without it, which lies 0.05 eV under the undistorted crystal. A learned potential (PET-OMat) finds the crystal itself ready to distort, as DFT does, so DFT started from the undistorted crystal. Other minima weren't looked for, and one may be lower.", "The remaining notes are on the crystal's structure and ground state.", "Another structure of this formula, one from the Materials Project in space group R-3m, lies 20 meV per atom below the crystal."]}, "run_times": {"this_property": ["The learned potential PET-OMat, relaxations of a supercell with a vacancy (71 atoms, 1 defect position): 23 s on 16 vCPUs (AMD EPYC).", "r²SCAN relaxation in a fixed cell (71 atoms, 3×3×3 k-mesh, 9 steps): 80 s on 16 vCPUs (AMD EPYC).", "r²SCAN relaxation in a fixed cell (72 atoms, 3×3×3 k-mesh, 6 steps): 4 s on one H100 GPU.", "r²SCAN single point (71 atoms, 3×3×3 k-mesh, spin-polarised): 4 s on one H100 GPU.", "r²SCAN single point, 4 runs: from 9 s (4 atoms, 486 k-points) to 3.7 min (71 atoms, 3×3×3 k-mesh) on 4 vCPUs, summing to 6.2 min.", "r²SCAN single point, 2 runs (6×6×6 k-mesh): 2.5 min (71 atoms) and 3.3 min (72 atoms) on 16 vCPUs.", "Together these used 2.4 vCPU-hours and 8 s of an H100.", "Its runs, timed or not, include those on the perfect crystal, but not any shared ones behind its element's energy."]}}